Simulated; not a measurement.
{"formula": "Cu4TeSeS2", "space_group": "I-4", "property": "band gap", "method": {"name": "HSE06, without phonons or spin–orbit coupling", "program": "dft", "known_error": "In our tests HSE06 closed several narrow gaps, of up to 0.3 eV, and an optical one of 0.75 eV. A zero can also be false where the real crystal has a lower symmetry."}, "notes": ["The calculation keeps the crystal's symmetry, so it could miss a gap that needs orbitals or charges to order, or atoms to pair."], "structure": {"cell": {"a": 5.393, "c": 10.806}, "sites": [["Cu", "8g", 0.214, 0.2355, 0.6315], ["Te", "2a", 0, 0, 0], ["Se", "2c", 0, 0.5, 0.25], ["S", "2b", 0, 0, 0.5], ["S", "2d", 0, 0.5, 0.75]], "relaxed_in": "r²SCAN", "starting_structure": "a calculated one from the Alexandria database"}, "values": {"band_gap_eV": 0.0, "band_gap_with_spin_orbit_eV": null}, "ground_state": {"method": "r²SCAN", "program": "dft", "energy_above_hull_meV_per_atom": 19, "band_gap_eV": 0.0, "band_gap_with_spin_orbit_eV": 0.0, "magnetic_order": "none"}, "notes_on_the_results": {"notes": ["HSE06 with spin–orbit coupling wasn't run, since so plain a metal would have no gap with it either."]}, "run_times": {"this_property": ["HSE06 single point with band energies (8 atoms, 5×5×5 k-mesh, bands at 9 k-points): 41 s on 16 vCPUs (AMD EPYC).", "HSE06 single point (8 atoms, 5×5×5 k-mesh): 22 s on 16 vCPUs (AMD EPYC).", "Together these used 17 vCPU-minutes."]}}